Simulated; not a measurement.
{"formula": "RbK2AcF6", "space_group": "C2/m", "property": "effective masses", "method": {"name": "r²SCAN without spin–orbit coupling or phonons, as the bare bands' conductivity masses, averaged over each edge's carriers at 300 K", "program": "The DFT code and BoltzTraP2 26.3.1"}, "notes": ["A carrier's mass is the harmonic mean over directions.", "The distance to the next band is the least at one k-point, among the states within 0.1 eV of the edge.", "A density-of-states mass gives the effective density of states at 300 K, and can lie under the conductivity mass where a band isn't parabolic.", "Spin–orbit coupling on its heavy atoms can change the masses markedly.", "Values are capped at 50 mₑ. A heavier mass is only rough, and the interpolation's noise can make it far too light.", "Coordinates of k are in the reciprocal axes of the conventional cell.", "The remaining notes are on the crystal's structure and ground state.", "The gap of a halide in r²SCAN is typically 25 to 35% too narrow, by our tests.", "With spin–orbit coupling a gap in r²SCAN is usually too narrow, so it needn't be nearer the real one than the gap without."], "caution": "Some of these results are doubtful; see the notes after them.", "values": {"electron_mass_mₑ": 0.59, "electron_masses_by_direction_mₑ": {"at 13° from c": 0.6, "across that direction": 0.58}, "electron_density_of_states_mass_mₑ": 0.58, "effective_density_of_conduction_states_at_300_K_per_cm3": 1.1e+19, "conduction_bottom_at": "Γ", "distance_to_the_next_conduction_band_eV": 2.13, "hole_mass_mₑ": 21, "hole_masses_by_direction_mₑ": {"normal to the bc plane": 8.6, "along c": 49, "along b": "over 50"}, "hole_density_of_states_mass_mₑ": 17, "effective_density_of_valence_states_at_300_K_per_cm3": 1.7e+21, "valence_top_at": "zone-boundary point k = (1, 0, 0)", "distance_to_the_next_valence_band_eV": 0.11}, "structure": {"cell": {"a": 11.715, "b": 6.913, "c": 6.735, "beta": 124.07}, "sites": [["Rb", "2a", 0, 0, 0], ["K", "4i", 0.2503, 0, 0.8003], ["Ac", "2d", 0, 0.5, 0.5], ["F", "4i", 0.2774, 0, 0.4434], ["F", "8j", 0.0907, 0.2641, 0.8176]], "relaxed_in": "r²SCAN", "starting_structure": "a calculated one from the Alexandria database"}, "ground_state": {"method": "r²SCAN", "program": "dft", "energy_above_hull_meV_per_atom": 109, "magnetic_order": "none"}, "notes_on_the_results": {"notes": ["Holes, whose edge lies at the zone-boundary point k = (1, 0, 0): 8.62 mₑ normal to the bc plane, 49.4 along c and 150 along b, with a harmonic mean of 21.0. Their density-of-states mass, with all bands and valleys, is 16.8 mₑ. At the edge's own wavevector, the next band lies 0.20 eV lower. Among the states within 0.1 eV of the edge, that vertical distance falls to about 0.11 eV.", "With spin–orbit coupling the valence top is at Γ, so the holes' masses may differ from these."], "on_the_method": {"known_error": "We have no test on bands as narrow as its holes', whose masses depend strongly on the functional, and whose real carriers often hop as small polarons, while in our tests the electrons' masses of 12 semiconductors were 8% off HSE06's."}}, "run_times": {"this_property": ["r²SCAN single point with band energies (10 atoms, 48 k-points, bands at 68 k-points): 18 s on 4 vCPUs (AMD EPYC).", "r²SCAN single point with band energies, 4 runs (10 atoms, 48 k-points): from 7 s (bands at 155 k-points) to 16 s (bands at 320 k-points) on 16 vCPUs, summing to 47 s.", "BoltzTraP2, band interpolation and Boltzmann transport (10 atoms, 6 bands, 480 irreducible k-points): 7 s on 4 vCPUs (AMD EPYC).", "Together these used 14 vCPU-minutes."]}}